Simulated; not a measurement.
{"film": "amorphous In–Ga–Zn oxide (In:Ga:Zn = 4:2:3)", "defect": "one added Cl", "series": "Added Cl atoms in amorphous In–Ga–Zn oxide (In:Ga:Zn = 4:2:3), from site to site", "method": "Plane-wave PAW DFT in our DFT code, at the one k-point (¼, ¼, ¼) and at the film's own fixed lattice. r²SCAN found the structures, with the middle of a smooth cutoff at 330 eV in the searches and then at 540 eV. HSE06, DD-PBE0 and HISS are single points at those structures, at 510 eV. DD-PBE0 has 1/ε∞ = 0.267 of exact exchange, by the film's calculated ε∞, and HISS is a double range-separated hybrid. An even number of electrons was relaxed without spin, and then tested for a lower magnetic state in r²SCAN, but not in the hybrids. \"HSE06, relaxed\" is no single point, but has each structure converged again in HSE06. At each charge DFT relaxed starting structures about the site. Where a first round of those gave a form of the wanted sort, with an even number of electrons, a learned potential proposed more. The lowest form of that sort was taken, which needn't be the lowest in the cell. Where hops were searched, it then settled, step by step, into any lower minimum that it reaches with its charge kept, either over less than 0.2 eV or, if that minimum is no hop away, by a way no higher than its lowest hop. The film wasn't annealed about it. Only the ion Cl⁻ was searched, between the film's atoms or in the place of an O that it pushes out. The first starts lay within about 3.5 Å of the chosen O, and were followed wherever they relaxed to. A formation energy has the Fermi level at the same method's conduction edge, counts Cl from ½Cl₂ at rest, and has Kumagai and Oba's correction for a charge's images. The edges are from a 2×2×2 mesh through Γ. Electrons that spread over more than a quarter of the atoms are the band's, and give no value. Atoms' charges and spins, lengths and harmonic wavenumbers are r²SCAN's, the last with all but the defect's own atoms held. A free energy adds the ideal gases, those atoms' modes and an O₂'s spin states, less the chosen O's three modes for each O of the film that those atoms include or replace, and no other change in the film's vibrations or edges. To see whether the glass itself had relaxed, each of r²SCAN's forms was undone and relaxed, which can miss a gain. A form one hop away wasn't, and may include one. It's the end of a hop that was recorded, and others may end lower. In, Ga and Zn count as bonded to O, F or N within 2.65, 2.35 and 2.5 Å, and to Cl within 0.35 more. Two anions are bonded within 2.1 Å, or 2.3 with Cl. A metal's count of O leaves out an added O₂. Its bond to O is broken or made if it passes that length by 0.15 Å on both sides. Coordinates are in Å from the middle of the defect's anions, or from the O that has most of a lone hole, as are a form's distances to the chosen site and to other forms. The film's change leaves out any atom that is added or taken out, with its bonds.", "film's_making": "The film is modelled by 6 cubic, periodic and stoichiometric cells of 168 atoms, with no surface and no hydrogen of their own. A learned potential cooled each from a melt, at 10 K/ps from 1,900 to 700 K, at no pressure. 2 more of this film's cells were dropped for beginning to crystallise. r²SCAN relaxed the cells to zero pressure, though a cube keeps a shear stress of about 1 GPa, and aged them: it put a vacancy (neutral, and +2) or a proton at each O, or a hydride beside each metal atom, relaxed, undid that and relaxed again, and kept any form that was over 0.04 eV lower with no O–O or metal–metal bond. A wider search can still find lower ones. A sputtered or ALD film isn't made so, and its structure may differ.", "known_errors": "At 30 sites of ten such defects in three compositions, r²SCAN's search was repeated with up to twice the starts and other random shakes. Of their 55 forms, 51 kept their energy within 0.05 eV. The other four differed by 0.3 to 0.5 eV (20 to 35% of r²SCAN's mean gap), two each way, so a search can miss a lower form. In cells four times as large, relaxed again in r²SCAN at the lower cutoff and with no new search, 55 formation energies moved by 0.13 eV, and 39 levels by 0.12 (root mean squares; both about 9% of that gap). Those of charged added O, of two holes and of two trapped electrons moved by up to 0.5. At the same structures, 16 r²SCAN levels differed in VASP by 0.04 eV, and 47 formation energies by 0.08 (root mean squares; 3 and 6% of that gap).", "lab_check": "No energy or level of this defect in an amorphous film was compared with a measurement, so those and their trends with composition are unchecked. In crystals, the enthalpies of making ZnCl₂, GaCl₃ and InCl₃ from their metals' oxides and Cl₂, with O₂ given off, were compared with measured ones, at 298 K and with r²SCAN's harmonic modes. HSE06's were 0.06 eV off for each Cl (a root mean square; 25% of these small enthalpies), within our bar of 0.2 eV, r²SCAN's 28%, DD-PBE0's 24% and HISS's 9%. HSE06's changes between metals were off by 12% of the measured changes, within our bar of 50%. None has dispersion, which would lower these open crystals, so errors may cancel there. HSE06's gap of amorphous InGaZnO₄ is 21% under measured ones, and DD-PBE0's and HISS's are 8 to 9% over.", "cell": {"atoms": "In32 Ga16 Zn24 O96", "side_Å": 13.0, "film's_density_g/cm³": 6.04}, "site": "cell 3, site 76, an O that was chosen at random, apart from its cell's others, though its defect then led to a lower form of the cell", "cell's_gap_eV": {"r²SCAN": 1.14, "HSE06": 2.26, "DD-PBE0": 3.12, "HISS": 3.14, "HSE06, relaxed": 2.34}, "calculated_static_permittivity_in_the_correction": 13.1, "charges": [{"charge": "−1", "starting_structures": "45", "it_is": "a chloride ion", "its_anions": [{"atom": "Cl", "its_metals_(and_how_many_O_each_has)": "Zn at 2.62 Å (4 O), In at 2.71 Å (5 O), Zn at 2.78 Å (4 O), In at 2.82 Å (5 O), In at 2.82 Å (5 O)", "Bader_charge_e": -0.7}], "from_the_chosen_site_Å": 3.16, "film's_change": {"furthest_move": "O by 1.03 Å", "move_over_0.5_Å": "3 O and 1 In", "bonds_broken": "1 In–O and 1 Ga–O", "bonds_made": "2 In–O and 1 Zn–O"}, "atoms_within_3.5_Å_xyz": "Cl 0.00 0.00 0.00; Zn -1.40 -1.93 1.08; In 1.82 0.76 -1.86; Zn 0.53 0.49 2.68; O 0.12 -0.09 -2.79; In -0.05 2.80 0.34; In -1.61 -1.04 -2.07; O -1.09 -0.61 2.57; O 1.02 2.60 -1.38; O 1.33 2.20 1.79; O -2.73 -1.57 -0.31; O 2.22 -0.29 2.26; O 0.00 -3.25 0.93; O -1.53 2.49 1.81; O 3.41 0.22 -0.39", "its_own_atoms'_wavenumbers_cm⁻¹": [254, 196, 108], "formation_energy_eV": {"r²SCAN": -1.5, "HSE06": -1.37, "DD-PBE0": -1.79, "HISS": -2.08, "HSE06, relaxed": -1.39}, "of_which_the_images'_correction_in_r²SCAN_eV": 0.08, "to_add_for_a_free_energy_eV": {"against": "1 bar of Cl₂", "100 °C": 0.33}}], "notes": ["Adding this defect and undoing it lowered the cell by 0.29 eV in r²SCAN, so the search began again from the lower cell, in which the chosen O may have moved, and all values are counted from that.", "At charge −1, this is the form into which it settled while its hops were searched, 0.11 eV under the first search's lowest in r²SCAN.", "At charge −1, the film doesn't go back once the defect is undone, but in r²SCAN stays 0.08 eV over where it began."], "note_on_the_runs": "A run of rough relaxations has up to four, with the time of all and the steps of the longest.", "run_times": ["rough r²SCAN relaxations of a search, in our DFT code, 29 runs (168 to 169 atoms): 80 to 2,272 s each on 4 vCPUs (AMD EPYC, Intel Xeon).", "relaxations with a learned potential, and not DFT, 2 runs (169 atoms): 5 to 8 s each on one shared H100.", "r²SCAN relaxation and single point, in our DFT code, 5 runs (168 to 169 atoms): 189 to 668 s each on 8 vCPUs (AMD EPYC, Intel Xeon).", "single points in HSE06, DD-PBE0, HISS, with the search for lower states, in our DFT code, 3 runs (168 to 169 atoms): 41 to 45 s each on one H100.", "HSE06 relaxation and single point, in our DFT code, 3 runs (168 to 169 atoms): 22 to 30 s each on one H100.", "r²SCAN force constants by finite differences, in our DFT code, 3 runs (168 to 169 atoms): 174 to 244 s each on 8 vCPUs (AMD EPYC, Intel Xeon).", "the molecule Cl₂ in each method, with its modes, in our DFT code (2 atoms): 168 s on 8 vCPUs (AMD EPYC).", "rough r²SCAN relaxations of a search, in our DFT code (168 atoms): 65 s on 8 vCPUs (AMD EPYC).", "single points in r²SCAN, HSE06, DD-PBE0, HISS, with the search for lower states, in our DFT code (168 atoms): 144 s on one H100.", "single points in HSE06, with the search for lower states, in our DFT code (168 atoms): 38 s on one H100."]}